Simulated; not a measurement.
{"formula": "EuRu4Sb12", "space_group": "Im-3", "property": "relaxed structure and ground state", "method": {"name": "r²SCAN+D3", "program": "dft", "in_general": "The crystal is relaxed with density functional theory in a plane-wave PAW code, using r²SCAN+D3, with spin. That is r²SCAN, a meta-GGA functional, with the D3(BJ) correction for dispersion forces. DFT starts from a learned potential's guess (PET-MAD or PET-OMat) where that lies near the starting structure, and from the starting structure too where the guess goes far. A few collinear magnetic orders are tried wherever a moment survives, and the relaxation keeps the starting symmetry unless such an order lowers it. All this is at 0 K, for perfectly ordered crystals, without zero-point energy, spin–orbit coupling or a Hubbard U. D3 adds an attraction between pairs of atoms, whose strength goes by their elements and their numbers of neighbours. It is used with Becke–Johnson damping and without its three-body term. D4 has one, but its pair terms differ too, since they depend on charges and have other fitted numbers. In the binding between layers, chains or molecules, that difference outweighed the triples in about half of 38 crystals that we compared. For some elements the pairs' strength can change abruptly with the number of neighbours, which put steps of up to 75 meV per atom in the energies of their measured crystals as we scaled the cells. Such steps turned up with Cr, Mn, Fe, Co, Ni, Ge, Mo, Tc, Ru, Pd, In, Sn, W, Re, Tl and Pb, though seldom with some of them.", "caveats": ["r²SCAN puts Eu's filled 4f levels too high, which narrows the gap of a compound of divalent Eu or closes it, and its volume can be 5% too small. It also binds trivalent Eu too weakly, by about 0.6 eV for each Eu atom beyond its usual error, in our test against measurement."]}, "notes": ["r²SCAN puts Eu's filled 4f levels too high, which narrows the gap of a compound of divalent Eu or closes it, and its volume can be 5% too small. It also binds trivalent Eu too weakly, by about 0.6 eV for each Eu atom beyond its usual error, in our test against measurement.", "The dispersion term of r²SCAN+D3 can change abruptly with an atom's number of neighbours. As we scaled measured crystals' cells, this put steps of up to 7 meV per atom in the energies of some with Ru. We didn't check this crystal or its elements' references for such a step. One could make its cell and energy wrong."], "caution": "Some of these results are doubtful; see the notes after them.", "structure": {"cell": {"a": 9.289}, "sites": [["Eu", "2a", 0, 0, 0], ["Ru", "8c", 0.25, 0.25, 0.25], ["Sb", "24g", 0, 0.1579, 0.3423]], "relaxed_in": "r²SCAN+D3", "starting_structure": "a calculated one from the Materials Project", "before_relaxation": {"space_group": "Im-3", "cell": {"a": 9.341}, "sites": [["Eu", "2a", 0, 0, 0], ["Ru", "8c", 0.25, 0.25, 0.25], ["Sb", "24g", 0, 0.1584, 0.3419]]}}, "values": {"volume_Å3_per_atom": 23.57, "density_g_per_cm3": 8.36, "formation_energy_eV_per_atom": -0.384, "band_gap_eV": 0.0, "magnetic_order": "ferromagnetic", "net_spin_moment_μB_per_formula_unit": 6.43, "largest_atomic_spin_moment_μB": 6.86}, "notes_on_the_results": {"notes": ["Relaxed EuRu₄Sb₁₂: space group Im-3, 17 atoms in the primitive cell, 23.57 Å³ per atom, 8.36 g/cm³", "Neighbours: Eu has 12 Sb at 3.50 Å. Ru has 6 Sb at 2.62 Å [octahedron, angles 84 to 96°]. Sb has 2 Ru at 2.62 Å (125° apart), 2 Sb at 2.93 Å and 1 Eu at 3.50 Å [4 more Sb at 3.50 Å].", "Formation energy: −0.384 eV per atom, from distorted bcc Eu (space group Cmme, antiferromagnetic in r²SCAN+D3), hcp Ru (space group P6_3/mmc) and rhombohedral Sb (space group R-3m).", "Magnetism: undecided, since the lowest states are too close to rank with confidence. One has opposed spins and no net moment, and the results here are for another, which is ferromagnetic, with a net moment of 6.43 μB per formula unit (μ₀M = 0.187 T). The moments within atomic spheres, whose radii are about 0.4 of each atom's shortest bond and so grow with it, are Eu 6.86, Ru −0.07 μB.", "This is the lowest state found from three collinear starts. On the structure relaxed from parallel spins, rougher runs with fewer k-points give the states these energies in meV per Eu, by the share of Eu–Eu pairs that are opposed: parallel, 0; all at 8.04 Å, +1.6; half at 8.04 Å, +7.8. With the full k-points, and relaxed only where that promised a gain, the best other state lies 2.8 meV per Eu higher.", "Band gap (r²SCAN+D3): none, so it is a metal. The density of states at the Fermi level, averaged over about 0.1 eV, is 0.55 per eV per atom. Its spin polarisation is 29%, in favour of the majority spin."]}, "run_times": {"this_calculation": ["r²SCAN+D3 single point, 3 runs (17 atoms, spin-polarised): from 17 s (3×3×3 k-mesh) to 33 s (108 k-points, light settings) on 4 vCPUs (Intel Xeon), summing to 78 s.", "r²SCAN+D3 single point, 5 runs (spin-polarised): from 14 s (34 atoms, 54 k-points, light settings) to 37 s (34 atoms, 64 k-points, light settings) on 16 vCPUs, summing to 1.9 min.", "r²SCAN+D3 relaxation (17 atoms, 5×5×5 k-mesh, spin-polarised, 5 steps): 27 s on 16 vCPUs (Intel Xeon).", "r²SCAN+D3 single point with band energies (17 atoms, 6×6×6 k-mesh, bands at 35 k-points, spin-polarised): 41 s on 16 vCPUs (Intel Xeon).", "s-dftd3, D3 dispersion energies at several volumes (17 atoms): 1 s on 4 vCPUs (AMD EPYC).", "Together these used 54 vCPU-minutes."]}}